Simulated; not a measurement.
{"formula": "InSb2Te4", "space_group": "R-3m", "property": "relaxed structure and formation energy", "method": {"name": "r²SCAN+rVV10", "program": "dft", "known_error": "On layered crystals in our tests, it missed measured formation enthalpies by 0.08 eV per atom and volumes by 1.9% on average. Its competing phases and elements may have used any of our builds. Put on one zero, their energies agreed within 0.13 meV per atom in nine of ten, but about one magnetic run in fifty ended in another state."}, "notes": ["The values with spin–orbit coupling rest on a further run, with no atom moved. All the others leave it out.", "The hull is built from a list of measured and predicted phases of these elements, in the same method. Most of those were relaxed by a learned potential and then loosely by DFT, which in a few left the potential's cell as it was.", "The states at the Fermi level are averaged over about 0.1 eV.", "A label such as Te1 counts that element's sites, in the structure's order.", "The formation energy is relative to fcc In, rhombohedral Sb and trigonal Te.", "Our list of phases has no other structure of this formula, so none was compared."], "values": {"formation_energy_eV_per_atom": -0.19, "energy_above_hull_meV_per_atom": 37, "cohesive_energy_eV_per_atom": 2.8, "band_gap_eV": 0.0, "states_at_fermi_level_per_eV_per_atom": 0.45, "unenhanced_sommerfeld_coefficient_mJ_per_K2_per_mol_of_atoms": 1.05, "density_g_per_cm3": 6.49, "volume_Å3_per_atom": 31.74, "magnetic_order": "none", "formation_energy_with_spin_orbit_eV_per_atom": -0.184, "band_gap_with_spin_orbit_eV": 0.0, "states_at_fermi_level_with_spin_orbit_per_eV_per_atom": 0.46, "dimensions_of_bonding": 2, "is_polar": false, "nearest_neighbours_Å": {"Sb–Te": 3.01, "In–Te": 3.07}, "neighbours": {"In": "6 Te at 3.07 Å [InTe₆ octahedron]", "Sb": "6 Te (3 at 3.01 and 3 at 3.17 Å) [SbTe₆ octahedron, angles 85 to 92°]", "Te1": "3 Sb at 3.01 Å", "Te2": "3 In at 3.07 Å and 3 Sb at 3.17 Å"}, "lowest_mixture_of_other_formulas": [{"formula": "Sb8Te9", "space_group": "R-3m", "share_of_atoms": 0.405, "formation_energy_eV_per_atom": -0.115}, {"formula": "In2Te3", "space_group": "Cc", "share_of_atoms": 0.357, "formation_energy_eV_per_atom": -0.42, "structure_is_from": "our own calculations"}, {"formula": "Sb2Te3", "space_group": "R-3m", "share_of_atoms": 0.238, "formation_energy_eV_per_atom": -0.128, "structure_is_from": "the Materials Project"}], "energy_above_that_mixture_meV_per_atom": 37}, "structure": {"cell": {"a": 4.291, "c": 41.81}, "sites": [["In", "3a", 0, 0, 0], ["Sb", "6c", 0, 0, 0.4243], ["Te", "6c", 0, 0, 0.1317], ["Te", "6c", 0, 0, 0.2898]], "relaxed_in": "r²SCAN+rVV10", "before_relaxation": {"source": "a calculated one from the Alexandria database", "space_group": "R-3m", "cell": {"a": 4.377, "c": 41.068}, "sites": [["In", "3a", 0, 0, 0], ["Sb", "6c", 0, 0, 0.4265], ["Te", "6c", 0, 0, 0.1346], ["Te", "6c", 0, 0, 0.2882]]}}, "notes_on_the_results": {"notes": ["DFT reaches this structure both by itself and after a learned potential has taken the relaxation's first steps. No distortion of lower symmetry was looked for, except any that an order of spins or orbitals brings, so the crystal may be unstable against one.", "Through its 6 Te, In shares edges with 6 In and 6 Sb, and corners with 6 Sb. Through its 6 Te, Sb shares edges with 3 In and 6 Sb, and corners with 3 In.", "The strongest bonds, judged by their lengths, form layers, and the shortest contact between those is Te–Te at 3.83 Å.", "No lower state came from starting with parallel or opposed spins."]}, "run_times": {"relaxation_and_ground_state": ["The learned potential PET-MAD, first guess at the structure, which DFT may not use (7 atoms): 18 s on 4 vCPUs (AMD EPYC).", "r²SCAN+rVV10 single point, 5 runs (7 atoms): from 5 s (128 k-points, light settings) to 10 s (49 k-points, spin-polarised) on 4 vCPUs (AMD EPYC), summing to 40 s.", "r²SCAN+rVV10 single point, 3 runs (14 atoms, 64 k-points, spin-polarised, light settings): 5 to 10 s each on 16 vCPUs (AMD EPYC), summing to 23 s.", "r²SCAN+rVV10 relaxation, 4 runs (7 atoms): from 6 s (196 k-points, 2 steps) to 14 s (432 k-points, 6 steps) on 16 vCPUs (AMD EPYC), summing to 42 s.", "r²SCAN+rVV10 relaxation, 2 runs (7 atoms, 100 k-points): 9 s (5 steps) and 11 s (6 steps) on 4 vCPUs (AMD EPYC).", "r²SCAN+rVV10 single point with band energies (7 atoms, 256 k-points, bands at 111 k-points): 6 s on 16 vCPUs (AMD EPYC).", "r²SCAN+rVV10 single point with density of states (7 atoms, 100 k-points, 800-point k-mesh for the density of states): 5 s on 16 vCPUs (AMD EPYC).", "r²SCAN+rVV10+SOC single point with density of states (7 atoms, 100 k-points, 800-point k-mesh for the density of states): 41 s on 16 vCPUs (Intel Xeon).", "Together these used 36 vCPU-minutes."]}}